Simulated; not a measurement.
{"formula": "PtSe2", "space_group": "Pbca", "property": "surface energy and band edges", "of": {"face": "(0 0 1)", "termination": "Se, with Pt at 0.74 Å beneath it as cut"}, "method": {"name": "r²SCAN+rVV10 on a slab, with HSE06 for the band edges that are marked so", "program": "dft", "known_error": "In our tests on ten faces, ionisation energies were on average 0.4 eV off in HSE06 and 0.8 in r²SCAN, and up to 1.1 and 1.7 too low (MgO), and seven faces' affinities 0.3 and 0.4 eV off on average, and up to 0.9 and 1.2; the surface energy is untested."}, "notes": ["Layers, chains or molecules can stay where the learned potential left them, with forces under the limit, so the outer atoms' moves are unsure.", "The cut breaks no bond between nearest neighbours.", "The slab is bare and stoichiometric. A learned potential (PET-OMat) chose its cut and starting positions, from which r²SCAN+rVV10 relaxed it, with its middle held. A reconstruction may have been missed.", "The values leave out spin–orbit coupling."], "caution": "The crystal's structure or ground state is in some doubt; see the notes after the results.", "values": {"surface_energy_J_per_m2": 0.21, "cleavage_energy_meV_per_A2": 26.5, "ionisation_energy_eV": 5.17, "electron_affinity_eV": 4.19, "ionisation_energy_hse06_eV": 5.48, "electron_affinity_hse06_eV": 3.93, "gap_at_face_eV": 0.98, "tensile_surface_stress_averaged_over_directions_N_per_m": 0.2, "outer_atoms_move_out_from_slab_middle_A": {"Se": 0.0}}, "structure": {"cell": {"a": 5.708, "b": 5.856, "c": 8.227}, "sites": [["Pt", "4a", 0, 0, 0], ["Se", "8c", 0.1124, 0.1207, 0.4099]], "relaxed_in": "r²SCAN+rVV10", "starting_structure": "a calculated one from the Alexandria database", "slab": {"atoms": 36, "thickness_A": 24.7, "surface_cell": {"a": 5.71, "b": 5.86, "gamma": 90.0}}}, "ground_state": {"method": "r²SCAN+rVV10", "program": "dft", "energy_above_hull_meV_per_atom": 133, "magnetic_order": "none"}, "notes_on_the_results": {"notes": ["The remaining notes are on the crystal's structure and ground state.", "The crystal lies 133 meV per atom above another structure of this formula, a measured one (COD 1539198) in space group P-3m1.", "At its size, the gap in r²SCAN+rVV10 is typically 20 to 40% too narrow, by our tests, and can be under half the real one."]}, "run_times": {"this_property": ["The learned potential PET-OMat, first guess at the structure, which DFT may not use (12 atoms): 9 s on 4 vCPUs (AMD EPYC).", "The learned potential PET-OMat, screening and relaxations of candidate slabs (at most 128 atoms, 13 faces): 7.4 min on 16 vCPUs (AMD EPYC).", "r²SCAN+rVV10 relaxation in a fixed cell, 2 runs (9 k-points, cell with vacuum): 11 s (24 atoms, 5 steps) and 12 s (36 atoms, 2 steps) on 16 vCPUs (AMD EPYC).", "r²SCAN+rVV10 single point, 3 runs: from 16 s (12 atoms, 48 k-points) to 66 s (24 atoms, 16 k-points, cell with vacuum) on 4 vCPUs (Intel Xeon), summing to 2.1 min.", "r²SCAN+rVV10 single point (36 atoms, 16 k-points, cell with vacuum): 24 s on 16 vCPUs (AMD EPYC).", "r²SCAN+rVV10 single point with band energies (36 atoms, 16 k-points, bands at 28 k-points, cell with vacuum): 51 s on 16 vCPUs (AMD EPYC).", "r²SCAN+rVV10 single point with band energies, 2 runs (12 atoms, bands at 1 k-point): 16 s (24 k-points) and 19 s (64 k-points) on 4 vCPUs (Intel Xeon).", "HSE06 single point with band energies (12 atoms, 64 k-points, bands at 4 k-points): 58 s on 16 vCPUs (AMD EPYC).", "HSE06 single point (24 atoms, 9 k-points, cell with vacuum): 47 s on 16 vCPUs (AMD EPYC).", "Together these used 3.1 vCPU-hours."]}}